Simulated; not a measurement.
{"formula": "Mg2ZnS3", "space_group": "Cc", "property": "spontaneous polarisation and its reversal", "method": {"name": "r²SCAN, by the Berry phase along a path from a relaxed non-polar structure, at 0 K", "program": "The DFT code, with our own scripts for that structure, the path, the branch and the barrier", "known_error": "The error of these figures isn't known, since our tests against measurement counted no such run."}, "notes": ["Of five far references that were found, DFT was given only the two that a learned potential, PET-OMat, chose after relaxing each itself. No value here is the potential's.", "References were sought only in the crystal's primitive cell. An antipolar order that needs a larger cell wasn't tried, and could lie far lower, even below the crystal.", "The search can miss a real ferroelectric, as in our tests it did NaNO₂, which reverses by turning its groups.", "The remaining notes are on the crystal's structure and ground state.", "The gap in r²SCAN is typically 20 to 30% too narrow, by our tests."], "caution": "Some of these results are doubtful; see the notes after them.", "values": {"spontaneous_polarisation_μC_per_cm2": null, "switching_barrier_upper_bound_meV_per_atom": null, "polar_well_depth_upper_bound_meV_per_atom": null, "ideal_switching_field_upper_bound_MV_per_cm": null}, "structure": {"cell": {"a": 6.821, "b": 11.833, "c": 6.811, "beta": 109.32}, "sites": [["Mg", "4a", 0, 0.0836, 0], ["Mg", "4a", 0.001, 0.2529, 0.5003], ["Zn", "4a", 0.0017, 0.4187, 0.0016], ["S", "4a", 0.3662, 0.4156, 0.1202], ["S", "4a", 0.3795, 0.2439, 0.6211], ["S", "4a", 0.3816, 0.0777, 0.1346]], "relaxed_in": "r²SCAN", "starting_structure": "a calculated one from the Alexandria database"}, "ground_state": {"method": "r²SCAN", "program": "dft", "energy_above_hull_meV_per_atom": 31, "magnetic_order": "none"}, "notes_on_the_results": {"notes": ["This run failed a check, so its figures are only in these notes, as calculated, and aren't given as values. The route that was found is so long and so high that it says little of the crystal's own polarisation.", "The polarisation came out as 59.4 μC/cm², along [−0.33 0 −1]. The polarisation is the change from the reference, a non-polar structure halfway to the reversed crystal, on the one branch that the Berry phase follows over 10 points of a path from there to the crystal, which are interpolated and not relaxed. It is the charge that this route carries, and one that moves other atoms, or turns whole molecules, can give another size or the opposite sign.", "Relaxed with its symmetry held, the reference has space group C2/c, and came out 327 meV per atom above the crystal.", "With its own axes and origin, it has a = 7.978 Å, b = 15.071 Å, c = 6.312 Å and beta = 126.46°, with Mg at 8f (0.2241, 0.2044, 0.2678), Zn at 4e (0, 0.9375, 0.25), S at 4e (0, 0.0786, 0.25), S at 4e (0, 0.3192, 0.25) and S at 4e (0, 0.793, 0.25).", "From the reference to the crystal, the crystal's sites move along the polarisation by Mg1 +0.69, Mg2 +0.92, Zn +0.79, S1 +0.03, S2 +0.03 and S3 −0.06 Å, measured from the mean of the S atoms. The largest shift in any direction is 1.77 Å, of Mg.", "Barrier to reversal: at most 467 meV per atom, at 52% of the way from the crystal to the reference. The points between the two are interpolated and not relaxed, so the hump may be far smaller or absent on a better path, and another route could be easier. Without the hump, the barrier would be the reference's own height.", "No switching field is given, since the polarisation, as interpolated over 8 even steps, grows only slowly along part of the path, or falls there.", "The path has a gap at every point that was calculated, and the reference's is 2.58 eV.", "Another reference, in space group P-1, lies 463 meV per atom above the crystal. Its unrelaxed path's barrier is 493 meV per atom. By that route the polarisation would be 63.1 μC/cm² along [−0.67 0 −1], since other atoms end in other places, and so more or less charge is carried across the crystal.", "The search found only far references, which take a large shear, or a shift of over 1.2 Å for some atom or 0.56 Å as a root mean square. A real crystal may well not switch by so long a route.", "A path with a barrier of over 300 meV per atom doesn't show that a field could reverse the crystal."]}, "run_times": {"this_property": ["The learned potential PET-OMat, screening of polarisation-switching paths (12 atoms, 5 paths): 21 s on 4 vCPUs (AMD EPYC).", "r²SCAN relaxation, 3 runs (12 atoms): from 5 s (36 k-points, 2 steps) to 19 s (48 k-points, 15 steps) on 16 vCPUs, summing to 33 s.", "r²SCAN relaxation (12 atoms, 36 k-points, 13 steps): 36 s on 4 vCPUs (AMD EPYC).", "r²SCAN single point (12 atoms, 150 k-points): 10 s on 16 vCPUs (AMD EPYC).", "r²SCAN single point (12 atoms, 128 k-points): 23 s on 4 vCPUs (AMD EPYC).", "r²SCAN single point with band energies, 2 runs (12 atoms, 36 k-points): 9 s (bands at 99 k-points) and 10 s (bands at 142 k-points) on 16 vCPUs (AMD EPYC).", "r²SCAN single point with band energies, 2 runs (12 atoms, 36 k-points): 9 s (bands at 14 k-points) and 12 s (bands at 46 k-points) on 4 vCPUs (AMD EPYC).", "r²SCAN single point with Berry-phase polarisation, 11 runs (12 atoms): from 16 s (4×4×4 k-mesh) to 26 s (5×5×5 k-mesh) on 4 vCPUs (AMD EPYC), summing to 3.6 min.", "r²SCAN single point with Berry-phase polarisation, 10 runs (12 atoms, 5×5×5 k-mesh): 10 to 19 s each on 16 vCPUs, summing to 2.0 min.", "Together these used 70 vCPU-minutes."]}}